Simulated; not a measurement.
{"formula": "Ag2WO4", "space_group": "Fd-3m", "property": "relaxed structure and ground state", "method": {"name": "r²SCAN", "program": "dft", "spin_orbit_shift_from": {"band gap": "r²SCAN+SOC", "formation energy": "r²SCAN+SOC"}, "in_general": "The crystal is relaxed with density functional theory in a plane-wave PAW code, using r²SCAN, a meta-GGA functional, with spin. DFT starts from a learned potential's guess (PET-MAD or PET-OMat) where that lies near the starting structure, and from the starting structure too where the guess goes far. A few collinear magnetic orders are tried wherever a moment survives, and the relaxation keeps the starting symmetry unless such an order lowers it. All this is at 0 K, for perfectly ordered crystals, without zero-point energy, spin–orbit coupling, a Hubbard U or long-range dispersion forces."}, "values": {"volume_Å3_per_atom": 14.57, "density_g_per_cm3": 7.55, "formation_energy_eV_per_atom": -1.394, "cohesive_energy_eV_per_atom": 4.98, "band_gap_eV": 2.11, "least_direct_gap_eV": 2.11, "formation_energy_with_spin_orbit_eV_per_atom": -1.384, "band_gap_with_spin_orbit_eV": 2.03, "magnetic_order": "none"}, "structure": {"origin_choice": 2, "cell": {"a": 9.345}, "sites": [["Ag", "16c", 0, 0, 0], ["W", "8b", 0.375, 0.375, 0.375], ["O", "32e", 0.2646, 0.2646, 0.2646]], "relaxed_in": "r²SCAN", "starting_structure": "a calculated one from the Open Quantum Materials Database", "before_relaxation": {"space_group": "Fd-3m", "origin_choice": 2, "cell": {"a": 9.34}, "sites": [["Ag", "16c", 0, 0, 0], ["W", "8b", 0.375, 0.375, 0.375], ["O", "32e", 0.2635, 0.2635, 0.2635]]}}, "notes_on_the_results": {"notes": ["Relaxed Ag₂WO₄: space group Fd-3m, 14 atoms in the primitive cell, 14.57 Å³ per atom, 7.55 g/cm³", "Neighbours: Ag has 6 O at 2.48 Å [AgO₆ octahedron, angles 84 to 96°]. W has 4 O at 1.79 Å [WO₄ tetrahedron]. O has 1 W at 1.79 Å and 3 Ag at 2.48 Å. The shortest Ag–Ag distance is 3.30 Å and Ag–W 3.87 Å.", "Formation energy: −1.394 eV per atom, from fcc Ag (space group Fm-3m), bcc W (space group Im-3m) and O₂ molecules.", "Magnetism: no moments survive from a start with parallel spins.", "Band gap (r²SCAN): 2.11 eV, direct, at Γ.", "Band gap in r²SCAN, with spin–orbit coupling: 2.03 eV, against 2.11 eV without it. With it the gap is direct, or nearly so.", "In r²SCAN the coupling raises the formation energy by 0.010 eV per atom, to −1.384."]}, "run_times": {"this_calculation": ["The learned potential PET-MAD, first guess at the structure, which DFT may not use (14 atoms): 17 s on 4 vCPUs (AMD EPYC).", "r²SCAN single point, 3 runs (14 atoms): from 4 s (3×3×3 k-mesh) to 10 s (4×4×4 k-mesh, spin-polarised) on 4 vCPUs (AMD EPYC), summing to 21 s.", "r²SCAN relaxation (14 atoms, 4×4×4 k-mesh, 5 steps): 12 s on 4 vCPUs (AMD EPYC).", "r²SCAN single point with band energies, 2 runs (14 atoms, 4×4×4 k-mesh): 4 s (bands at 2 k-points) and 7 s (bands at 32 k-points) on 4 vCPUs (AMD EPYC).", "r²SCAN+SOC single point with band energies (14 atoms, 3×3×3 k-mesh, bands at 6 k-points): 8 s on 4 vCPUs (AMD EPYC).", "Together these used 4.6 vCPU-minutes."]}}